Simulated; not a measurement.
{"formula": "In2Sn2Se5", "space_group": "C2/m", "property": "spin–orbit splittings at the band edges", "method": {"name": "r²SCAN with spin–orbit coupling", "program": "dft", "known_error": "In our tests on 11 semiconductors with no atom heavier than tellurium, r²SCAN's split-off energies were typically 5% under the measured ones (in Carrier and Wei, arXiv:cond-mat/0403409), while its gaps are usually too narrow, and its spin splittings have had only one test against measurement (Sakano et al., arXiv:1205.3005)."}, "notes": ["The bands, and so the gap, were made self-consistent with spin–orbit coupling, with no atom moved.", "The crystal has an inversion, which with time reversal keeps every level twofold, so no band's spins are split."], "caution": "The crystal's structure or ground state is in some doubt; see the notes after the results.", "values": {"r²SCAN_gap_without_the_coupling_eV": 0.1, "r²SCAN_gap_with_the_coupling_eV": 0.08, "valence_top_at": "Γ", "conduction_bottom_at": "Γ", "valence_spin_splitting_meV": 0, "valence_spin_splitting_coefficient_α_eV_Å": 0, "conduction_spin_splitting_meV": 0, "conduction_spin_splitting_coefficient_α_eV_Å": 0}, "structure": {"cell": {"a": 18.473, "b": 4.16, "c": 6.776, "beta": 95.72}, "sites": [["In", "4i", 0.1352, 0, 0.8909], ["Sn", "4i", 0.4403, 0, 0.6651], ["Se", "2a", 0, 0, 0], ["Se", "4i", 0.1454, 0, 0.5214], ["Se", "4i", 0.3218, 0, 0.8949]], "relaxed_in": "r²SCAN+rVV10", "starting_structure": "a calculated one from the Alexandria database"}, "ground_state": {"method": "r²SCAN+rVV10", "program": "dft", "energy_above_hull_meV_per_atom": 63, "magnetic_order": "none"}, "notes_on_the_results": {"notes": ["Without the coupling, neither edge is a threefold level that lies clear of the other bands, so no split-off energy is given.", "The remaining notes are on the crystal's structure and ground state.", "In r²SCAN+rVV10, a gap as narrow as this crystal's is often half the real one, or less."]}, "run_times": {"this_property": ["r²SCAN single point, 2 runs (9 atoms): 9 s (36 k-points) and 20 s (144 k-points) on 4 vCPUs (AMD EPYC).", "r²SCAN single point with band energies (9 atoms, 135 k-points, bands at 138 k-points): 16 s on 16 vCPUs (AMD EPYC).", "r²SCAN single point with band energies (9 atoms, 135 k-points, bands at 5 k-points): 17 s on 4 vCPUs (AMD EPYC).", "r²SCAN+SOC single point with band energies (9 atoms, 60 k-points, with a search for the band edges over many further k-points): 18 s on 16 vCPUs (AMD EPYC).", "Together these used 12 vCPU-minutes."]}}